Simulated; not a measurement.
{"formula": "Y4Ga12Sn", "space_group": "Im-3m", "property": "relaxed structure and formation energy", "method": {"name": "r²SCAN", "program": "dft", "known_error": "On alloys and other crystals with few anions or none in our tests, it missed measured formation enthalpies by 0.05 eV per atom and volumes by 1.5% on average. Its competing phases and elements may have used any of our builds. Put on one zero, their energies agreed within 0.13 meV per atom in nine of ten, but about one magnetic run in fifty ended in another state."}, "notes": ["A learned potential took the relaxation's first steps, and DFT finished it. No distortion of lower symmetry was looked for, except any that an order of spins or orbitals brings, so the crystal may be unstable against one.", "The values with spin–orbit coupling rest on a further run, with no atom moved. All the others leave it out.", "The hull is built from a list of measured and predicted phases of these elements, in the same method. Most of those were relaxed by a learned potential and then loosely by DFT, which in a few left the potential's cell as it was.", "In our tests the cohesive energies of 22 transition metals missed by 0.4 eV per atom on average, and a compound carries its elements' errors in proportion.", "The states at the Fermi level are averaged over about 0.1 eV.", "A label such as Ga1 counts that element's sites, in the structure's order.", "The formation energy is relative to hcp Y (ferromagnetic in r²SCAN, unlike the real metal; the moments lower that metal by about 40 meV per Y atom), α-Ga and grey Sn.", "Our list of phases has no other structure of this formula, so none was compared.", "r²SCAN puts grey tin, the reference for Sn, about 0.1 eV per atom too far below white tin, the metal (against the real difference in Mehl et al., arXiv:2010.07168). So a metal's formation energy can be about 0.1 eV too high for each Sn atom, as our fit to measured intermetallics also finds, with a wide scatter. That changes its energy above the hull only where elemental Sn is a competing phase."], "structure": {"cell": {"a": 8.772}, "sites": [["Y", "8c", 0.25, 0.25, 0.25], ["Ga", "12d", 0.25, 0, 0.5], ["Ga", "12e", 0.3224, 0, 0], ["Sn", "2a", 0, 0, 0]], "relaxed_in": "r²SCAN", "before_relaxation": {"source": "a calculated one from the Alexandria database", "space_group": "Im-3m", "cell": {"a": 8.857}, "sites": [["Y", "8c", 0.25, 0.25, 0.25], ["Ga", "12d", 0.25, 0, 0.5], ["Ga", "12e", 0.3196, 0, 0], ["Sn", "2a", 0, 0, 0]]}}, "values": {"formation_energy_eV_per_atom": -0.483, "energy_above_hull_meV_per_atom": 71, "cohesive_energy_eV_per_atom": 3.65, "band_gap_eV": 0.0, "states_at_fermi_level_per_eV_per_atom": 0.44, "unenhanced_sommerfeld_coefficient_mJ_per_K2_per_mol_of_atoms": 1.05, "density_g_per_cm3": 6.45, "volume_Å3_per_atom": 19.85, "magnetic_order": "none", "formation_energy_with_spin_orbit_eV_per_atom": -0.483, "band_gap_with_spin_orbit_eV": 0.0, "states_at_fermi_level_with_spin_orbit_per_eV_per_atom": 0.45, "dimensions_of_bonding": 3, "is_polar": false, "nearest_neighbours_Å": {"Ga–Ga": 2.69, "Ga–Sn": 2.83, "Y–Ga": 3.1}, "neighbours": {"Y": "12 Ga (6 at 3.10 and 6 at 3.17 Å) [distorted cuboctahedron]", "Ga1": "8 Ga (4 at 2.69 and 4 at 3.10 Å) and 4 Y at 3.10 Å [distorted cuboctahedron]", "Ga2": "4 Ga at 2.69 Å, 1 Sn at 2.83 Å and 4 Y at 3.17 Å [1 more Ga at 3.12 Å]", "Sn": "6 Ga at 2.83 Å [octahedron]"}, "shortest_distances_of_other_pairs_Å": {"Y–Sn": 3.8}, "lowest_mixture_of_other_formulas": [{"formula": "Y3Ga8", "space_group": "C2/m", "share_of_atoms": 0.776, "formation_energy_eV_per_atom": -0.64, "structure_is_by_analogy": true}, {"formula": "YGa6", "space_group": "P4/nbm", "share_of_atoms": 0.165, "formation_energy_eV_per_atom": -0.345, "structure_is_from": "the Materials Project"}, {"formula": "Sn", "share_of_atoms": 0.059}], "energy_above_that_mixture_meV_per_atom": 71}, "notes_on_the_results": {"notes": ["No lower state came from starting with parallel or opposed spins."]}, "run_times": {"relaxation_and_ground_state": ["The learned potential PET-MAD, first guess at the structure, which DFT may not use (17 atoms): 13 s on 4 vCPUs (AMD EPYC).", "r²SCAN single point, 6 runs (17 atoms): from 12 s (5×5×5 k-mesh, light settings) to 30 s (5×5×5 k-mesh, spin-polarised, light settings) on 4 vCPUs (Intel Xeon), summing to 2.1 min.", "r²SCAN single point, 3 runs (spin-polarised, light settings): from 8 s to 24 s (both of those: 34 atoms, 54 k-points) on 16 vCPUs (Intel Xeon), summing to 50 s.", "r²SCAN relaxation (17 atoms, 5×5×5 k-mesh, 4 steps): 10 s on 16 vCPUs (Intel Xeon).", "r²SCAN single point with band energies (17 atoms, 6×6×6 k-mesh, bands at 47 k-points): 19 s on 16 vCPUs (Intel Xeon).", "r²SCAN single point with density of states (17 atoms, 4×4×4 k-mesh, 8×8×8 k-mesh for the density of states): 24 s on 4 vCPUs (Intel Xeon).", "r²SCAN+SOC single point with density of states (17 atoms, 4×4×4 k-mesh, 8×8×8 k-mesh for the density of states): 29 s on 16 vCPUs (Intel Xeon).", "Together these used 40 vCPU-minutes."]}}